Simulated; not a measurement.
{"formula": "Li3NpPu2Te6", "space_group": "C2/m", "property": "Mössbauer parameters", "of": {"nucleus": "237Np"}, "method": {"name": "r²SCAN+rVV10", "program": "dft", "known_error": "In our tests its isomer shifts missed 6 measured ones by 6 mm/s on average, of a range of 92."}, "notes": ["The parameters are for atoms at rest. They are calculated with harder PAW data than usual. Velocities are for the γ ray of 59.54 keV. The coupling is eQVzz, for the ground level's tabulated quadrupole moment Q of +3886 mb (Stone, IAEA, INDC(NDS)-0833, 2021).", "The isomer shift is against NpAl₂, from the density at the nucleus by a straight line that is fitted to the measured shifts of 6 sites. So few sites, of which only one is in a metal, make the known error itself unsure. The one of Np(VI) was missed by 16 mm/s when it was left out of the fit. We haven't compared this nucleus's calculated couplings with measured ones.", "Spin–orbit coupling is left out, which can move the gradients at and beside Np, Pu and Te. In our tests it moved some heavy elements' by next to nothing, and Bi's in Bi₂Se₃ by over half.", "The gradients are those of the magnetic state, whose order, uneven filling of the orbitals or slight distortion can give a site a gradient or an asymmetry that the structure's symmetry forbids.", "The remaining notes are on the crystal's structure and ground state.", "A partly filled 5f shell has several states in r²SCAN, and a calculation can end in one that is up to 0.1 eV per atom above the lowest, with another gap and another ranking of the magnetic orders.", "The ground state's moments on neptunium and plutonium are the spins alone, without the orbital moments that spin–orbit coupling brings. The real moments on neptunium and plutonium, and their order, may be quite different, or they may vanish.", "r²SCAN+rVV10 can choose the wrong magnetic order, or give one to a crystal that really has none."], "caution": "The crystal's structure or ground state is in some doubt; see the notes after the results.", "values": {"sites": {"Np": {"isomer_shift_mm_per_s": 23, "quadrupole_coupling_mm_per_s": null}}}, "structure": {"cell": {"a": 7.691, "b": 13.266, "c": 7.446, "beta": 109.97}, "sites": [["Li", "2a", 0, 0, 0], ["Li", "4g", 0, 0.3337, 0], ["Np", "2d", 0, 0.5, 0.5], ["Pu", "4h", 0, 0.1668, 0.5], ["Te", "4i", 0.2514, 0, 0.7585], ["Te", "8j", 0.2475, 0.1668, 0.2402]], "relaxed_in": "r²SCAN+rVV10", "starting_structure": "a calculated one from the Alexandria database"}, "ground_state": {"method": "r²SCAN+rVV10", "program": "dft", "energy_above_hull_meV_per_atom": 7, "magnetic_order": "ferromagnetic", "kind_of_order_is_decided_in_this_method": false}, "notes_on_the_results": {"notes": ["At Np the calculation gives a quadrupole coupling eQVzz of +4.83 mm/s, from Vzz = +2.47 at 60° to its shortest bond (to Te) and η = 0.70, with Vzz in 10²¹ V/m².", "No quadrupole coupling is given as a value, since the f shell may be partly filled, and this calculation can't be relied on for which of its orbitals are filled.", "No hyperfine field is given, since at Np it usually comes mostly from the 5f electrons' orbital moment, which needs spin–orbit coupling.", "The remaining notes are on the crystal's structure and ground state.", "The magnetic order is undecided, since an order that lay near or below parallel spins in rougher runs has no final run on this structure.", "In r²SCAN+rVV10, a gap as narrow as this crystal's is often half the real one, or less."]}, "run_times": {"this_property": ["r²SCAN+rVV10 single point with electric field gradients, with its SCF unconverged, 2 runs (24 atoms, 80 k-points, spin-polarised, 800 eV cutoff): 40 to 75 min each on 32 vCPUs (Intel Xeon).", "r²SCAN+rVV10 single point with electric field gradients (24 atoms, 80 k-points, spin-polarised, 800 eV cutoff): 3.6 h on 32 vCPUs (Intel Xeon).", "Together these used 175 vCPU-hours."]}}